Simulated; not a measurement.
{"formula": "GaPSe3S", "space_group": "P1", "property": "dielectric response", "method": {"name": "r²SCAN perturbation theory for the field, and r²SCAN+rVV10 finite displacements for the vibrations, at 0 K", "program": "dft", "known_error": "In our tests against measurements, in r²SCAN, electronic permittivities of main-group and closed-shell compounds were typically 4% too high (65 crystals), and static ones under 20 were 4% off (85, mostly measured at room temperature)."}, "notes": ["The indices and the reflectance, at normal incidence, hold well below the gap and above the vibrations, and the polarisability is by Clausius and Mossotti's relation. A single permittivity is a mean over directions, and the single index and the reflectance follow from the mean electronic permittivity. The principal indices are listed lowest first, and the birefringence is their spread.", "Tensors have x along a and y in the plane of a and b, and a Born tensor is that of the atom at its site's listed position, with a row for each direction of the field. An element's sites are numbered in the structure's order.", "The listed frequencies are harmonic, at Γ and transverse, with each degenerate set given once. Stability away from Γ wasn't calculated.", "The static permittivity is for a cell that keeps its shape, so it leaves out any part from a piezoelectric strain.", "The remaining notes are on the crystal's structure and ground state.", "The gap in r²SCAN+rVV10 is typically 20 to 30% too narrow, by our tests."], "structure": {"cell": {"a": 5.661, "b": 5.732, "c": 6.074, "alpha": 118.14, "beta": 116.98, "gamma": 89.82}, "sites": [["Ga", "1a", 0, 0, 0], ["P", "1a", 0.2413, 0.7492, 0.5071], ["Se", "1a", 0.3675, 0.405, 0.2536], ["Se", "1a", 0.5888, 0.1162, 0.7542], ["Se", "1a", 0.8767, 0.8496, 0.2528], ["S", "1a", 0.1428, 0.6465, 0.7424]], "relaxed_in": "r²SCAN+rVV10", "starting_structure": "a calculated one from the Open Quantum Materials Database"}, "values": {"static_permittivity": 9.05, "electronic_permittivity": 6.35, "ionic_permittivity": 2.7, "refractive_index": 2.52, "principal_refractive_indices": [2.474, 2.514, 2.571], "birefringence": 0.097, "reflectance_below_the_gap": 0.186, "electronic_polarisability_Å3_per_formula_unit": 22.8, "static_permittivity_tensor": [[8.8, -0.08, 0.07], [-0.08, 8.53, 0.14], [0.07, 0.14, 9.82]], "electronic_permittivity_tensor": [[6.32, -0.04, -0.01], [-0.04, 6.18, 0.15], [-0.01, 0.15, 6.56]], "born_charges_e": [{"site": "Ga", "mean": 2.74, "tensor": [[2.73, -0.9, 0], [0.99, 2.71, -0.06], [0.02, 0.02, 2.77]]}, {"site": "P", "mean": 2.71, "tensor": [[2.63, 1.11, 0], [-1.07, 2.66, 0.01], [0.12, -0.06, 2.85]]}, {"site": "Se1", "mean": -1.19, "tensor": [[-0.71, 0.02, -0.2], [0, -1.7, -0.54], [-0.3, -0.6, -1.16]]}, {"site": "Se2", "mean": -1.27, "tensor": [[-1.7, -0.02, -0.42], [0.04, -0.77, -0.01], [-0.53, 0.02, -1.34]]}, {"site": "Se3", "mean": -1.31, "tensor": [[-0.9, 0.01, -0.14], [0.1, -1.68, 0.52], [-0.11, 0.53, -1.35]]}, {"site": "S", "mean": -1.68, "tensor": [[-2.05, -0.21, 0.76], [-0.06, -1.22, 0.09], [0.8, 0.09, -1.76]]}], "infrared_active_frequencies_cm-1": [63, 77, 106, 131, 140, 159, 179, 200, 234, 254, 268, 324, 407, 432, 509], "permittivity_that_each_adds": [0.26, 0.27, 0.2, 0.33, 0.07, 0.17, 0.02, 0.03, 0.28, 0.27, 0.08, 0.19, 0.19, 0.17, 0.17], "other_optical_frequencies_cm-1": [], "highest_polar_longitudinal_frequency_cm-1": 531}, "ground_state": {"method": "r²SCAN+rVV10", "program": "dft", "energy_above_hull_meV_per_atom": 0, "magnetic_order": "none"}, "notes_on_the_results": {"notes": ["Of the 2.70 that the ions add to the mean permittivity, 0.33 comes from the vibration at 131 cm⁻¹ (kinetic energy 41% Se, 31% Ga and 23% S), 0.28 from that at 234 cm⁻¹ (59% Se and 37% Ga) and 0.27 from that at 77 cm⁻¹ (77% Se and 15% S). The lowest vibration that adds 0.1 or more is at 63 cm⁻¹ (87% Se), and adds 0.26. The polar vibrations' mean frequency, weighted by what each adds and taken over inverse squares, is 124 cm⁻¹.", "The lowest optical vibration's kinetic energy is 87% Se, and the highest one's 58% P and 40% S."]}, "run_times": {"this_property": ["r²SCAN+rVV10 finite-difference Γ-point phonons with their ground state (6 atoms, 5×5×5 k-mesh): 52 s on 16 vCPUs (AMD EPYC).", "r²SCAN DFPT permittivity and Born charges with their ground state (6 atoms, 5×5×5 k-mesh, further k-points of its own for the field's response): 28 s on 16 vCPUs (AMD EPYC).", "Together these used 21 vCPU-minutes."]}}